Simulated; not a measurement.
{"formula": "Bi2Se3", "space_group": "R-3m", "property": "point defect", "of": {"defect": "interstitial H"}, "method": {"name": "HSE06 supercell at one k-point, with the atoms relaxed from where r²SCAN+rVV10 left them after a search in PBEsol, and corrected for its size, with r²SCAN+rVV10's changes of energy in a larger supercell of 95 atoms", "program": "VASP 6.6.1, with our DFT code for the band gap and the permittivities, and pydefect 0.10.1 for the correction", "known_error": "Hydrogen's levels were 0.09 eV from measured ones on average in eight semiconductors; those tests had no larger supercell and no relaxation in the hybrid."}, "notes": ["Charges from +1 to −1 were calculated, in a supercell of 50 atoms whose images lie 11.0 Å apart. There, at one mean-value k-point, away from Γ, VASP relaxed 22 defect structures with PBEsol, and then, with r²SCAN+rVV10, the best at each charge that the defect held. A relaxation stops, often at its first step in the second functional, once it is predicted to gain under 4 meV more in the first or 8 meV in the second, and that gain is counted. One that runs out of steps may have up to 50 meV left. The size correction (after Kumagai and Oba) uses a static permittivity of 14 to 81 by axis.", "Only its likeliest places were calculated, so a lower one may have been missed. Only the nearest neighbours are listed, so longer bonds may be left out.", "A shallow level's depth isn't the hybrid's own, since the model takes its mass and permittivity from the study in r²SCAN.", "The remaining notes are on the crystal's structure and ground state.", "Without spin–orbit coupling, the gap in r²SCAN+rVV10 of a compound of Pb, Bi or Po can be far wider than the real one, as it is in PbTe and Bi₂Te₃.", "With spin–orbit coupling a gap in r²SCAN+rVV10 is usually too narrow, so it needn't be nearer the real one than the gap without."], "caution": "Some of these results are doubtful; see the notes after them.", "values": {"host_band_gap_eV": 0.79, "stable_charges": [1, 0], "transition_levels": [{"charges": "+1/0", "above_valence_band_eV": 0.79, "below_conduction_band_eV": 0.0, "kind": "shallow donor"}]}, "structure": {"cell": {"a": 4.144, "c": 29.345}, "sites": [["Bi", "6c", 0, 0, 0.3992], ["Se", "3a", 0, 0, 0], ["Se", "6c", 0, 0, 0.2145]], "relaxed_in": "r²SCAN+rVV10", "starting_structure": "a measured one from the Crystallography Open Database"}, "ground_state": {"method": "r²SCAN+rVV10", "program": "our DFT code", "energy_above_hull_meV_per_atom": 0, "magnetic_order": "none"}, "notes_on_the_results": {"notes": ["VASP then relaxed the perfect cell and four of the defect's structures in HSE06, on the same lattice but without dispersion forces. The perfect cell's atoms moved by up to 0.04 Å, which gained 0.06 eV, and the defect's structures were given the same moves beforehand. The valence-band top is the perfect cell's highest level, moved by r²SCAN's step from its k-point to the true top. The gap of 0.79 eV is HSE06's by our DFT code on r²SCAN's structure, less the 0.03 eV by which relaxing narrowed it at the cell's k-point. Spin–orbit coupling is left out, and may narrow that gap by up to about 1 eV.", "With r²SCAN+rVV10, VASP also relaxed the states that are stable or nearly so in a larger supercell, of 95 atoms whose images lie 14.3 Å apart, and corrected them likewise. That changed their energies by +0.02 eV at +1 and −0.06 eV at −1. HSE06 wasn't run in that cell, and its energies at those charges are given the same changes.", "As the Fermi level rises through the gap, the defect's charge goes from +1 to 0. (+1/0) is shallow: no deeper state of its electron was found, and a hydrogen-like model with a calculated band mass of 0.17 free-electron masses binds it by under 0.01 eV. No negative state was found to be stable in the gap (though the crossing (+1/−1) lies only 0.20 eV inside the conduction band).", "Counting from the valence-band top, the study from r²SCAN+rVV10's energies, in HSE06's gap of 0.82 eV on r²SCAN's structure, has (+1/0) shallow, under 0.01 eV from the conduction-band bottom by a hydrogen-like model.", "At a charge of +1, it has 1 Se at 1.49 Å.", "At a charge of −1 it can rearrange, but the best such structure that was found misses being stable by 0.40 eV where it comes nearest: it has 1 Bi at 1.80 Å, and one Bi atom has moved 1.0 Å towards it.", "The defect's own relaxation in HSE06 gained 0.03 eV at +1, 0.02 eV at 0 and 0.02 eV at −1.", "From H₂ gas at 1000 K and 1 bar, whatever else that would form, H⁺ costs 0.59 eV with the Fermi level at the valence-band top.", "These further numbers aren't settled. Another state at a charge of 0 isn't counted, since some of the charge is in a band. If it is counted, then by HSE06's own states, at +1, 0 and −1, (+1/0) lies 0.48 eV inside the conduction band. The energy of so spread an electron depends on the cell. At its one k-point, the perfect crystal's lowest empty level lies 0.61 eV above the conduction-band bottom, and the electron gains up to 0.09 eV by exchange with itself."]}, "run_times": {"this_property": ["Our DFT code, r²SCAN single point, 2 runs (5 atoms): 5 s (100 k-points) and 8 s (338 k-points) on 4 vCPUs (AMD EPYC).", "Our DFT code, r²SCAN single point with band energies, 3 runs (5 atoms): from 4 s (121 k-points, bands at 4 k-points) to 13 s (200 k-points, bands at 104 k-points) on 4 vCPUs (AMD EPYC), summing to 25 s.", "Our DFT code, HSE06 single point with band energies (5 atoms, 121 k-points, bands at 4 k-points): 66 s on 16 vCPUs (AMD EPYC).", "Our DFT code, r²SCAN DFPT Γ-point phonons, permittivity and Born charges with their ground state (5 atoms, 338 k-points, further k-points of its own for the field's response): 59 s on 16 vCPUs (AMD EPYC).", "pydefect, finite-size charge corrections, 26 runs: 2 to 4 s each on 4 vCPUs, summing to 63 s.", "Its runs, timed or not, include those on the perfect crystal, and the semilocal search for the defect's structures."]}}